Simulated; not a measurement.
{"formula": "BaRh2O6", "space_group": "P-31m", "property": "altermagnetism and spin splitting", "method": {"name": "r²SCAN", "program": "dft", "known_error": "Its classing of a given order agreed with a second analysis for all 137 antiferromagnets in our tests, so it is as sure as the calculated order and structure."}, "notes": ["These values belong to the calculated collinear order, which may well not be the real one, and another order would have others.", "The remaining notes are on the crystal's structure and ground state.", "Without a U, r²SCAN can turn an insulating oxide or halide with moments into a metal.", "r²SCAN can give a metal moments that are too large, or that the real one lacks, and can choose the wrong order."], "caution": "The crystal's structure or ground state is in some doubt; see the notes after the results.", "structure": {"cell": {"a": 5.231, "c": 5.592}, "sites": [["Ba", "1a", 0, 0, 0], ["Rh", "2d", "1/3", "2/3", 0.5], ["O", "6k", 0.3961, 0, 0.3056]], "relaxed_in": "r²SCAN", "starting_structure": "a calculated one from the Alexandria database"}, "values": {"is_altermagnet": false, "largest_spin_moment_within_a_sphere_μB": 0.48}, "ground_state": {"method": "r²SCAN", "program": "dft", "energy_above_hull_meV_per_atom": 38, "magnetic_order": "antiferromagnetic"}, "notes_on_the_results": {"notes": ["In the calculated order, spins are opposed in all of the Rh–Rh pairs at 3.02 Å. The real crystal's pattern can be another.", "It isn't an altermagnet, since a translation takes one spin's atoms to the other's, which makes the two spins' bands the same at every k-point. None of the orders that were searched is one.", "The remaining notes are on the crystal's structure and ground state.", "Against the structure on which the magnetic orders were first compared, the lowest one's relaxation shifts atoms by up to 0.07 Å.", "The ground state leaves out spin–orbit coupling, which is strong on Rh, and can change or remove the moments, and with them the order and any gap."]}}